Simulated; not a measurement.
{"series": "RhCl(PF3)2* → Rh(PF3)2* + Cl* on Rh(211)", "what_changes": "the layer that covers the face", "about": "These values are gathered from the members' own records, and the series may have further members that aren't given here. A pair of members is compared in the methods that have both. The methods disagree on it if two put it in opposite orders, each by more than any stated margin, and it's otherwise too close to tell if one is within that margin. Signs are counted likewise. A percentage is null where the mean size is within the margin. Agreement between methods doesn't show that they're right.", "quantities": [{"quantity": "the top above the free molecule, in eV", "methods_and_checks": ["Plane-wave PAW DFT. rev-vdW-DF2 made the structures and vibrations, from starts that learned potentials proposed, and r²SCAN+rVV10, optB88-vdW and RPBE are single points on those structures. optB88-vdW is close kin to rev-vdW-DF2, so their agreement shows little. RPBE has no dispersion, so it binds large fragments too weakly, to the slab and to each other. A star marks what is adsorbed. Energies are electronic, with no zero-point energy unless they say so. PET-MAD ran with D3 dispersion. A covered cell keeps its whole layer, and no barrier to getting through that is counted. Against 15 barriers of small molecules on Ru, Rh, Ir and NiAl, derived from measurements (three are those of functionals that match molecular beams, one of them RPBE), the mean absolute error was 0.41 eV (46% of the mean size) in rev-vdW-DF2, 0.50 (55%) in r²SCAN+rVV10, 0.35 (39%) in optB88-vdW and 0.16 (18%) in RPBE. On average rev-vdW-DF2 put the 7 from the gas 0.56 eV (77%) too low, the 5 splittings on the surface 0.29 eV (31%) too low and the 3 recombinations 0.28 eV (22%) too high. In rev-vdW-DF2, 29 differences between them of over 0.2 eV (0.87 on average) were 58% off, and 86% had the right sign. So rev-vdW-DF2 missed our pass mark (0.2 eV and 25%, with differences under 50% off and 85% right in sign). RPBE met it. Trends between faces are barely tested. No measured case had a halogen, a precursor or a large ligand, or was on Mo or a silicide. That check is of clean faces. Among spectators only two values were checked, water's binding among O on Ru and CO's barrier to burning among O on Rh (with 0.44 of a layer, against the measured 0.5), and the mean absolute error was 0.18 eV (20% of the mean size) in rev-vdW-DF2, 0.33 (37%) in r²SCAN+rVV10, 0.18 (21%) in optB88-vdW and 0.27 (30%) in RPBE. These are too few for a pass."], "members": [{"member": "none", "note": "The Rh–Cl distance is already 2.88 Å in the minimum before this saddle, which is past what counts as a bond. ", "rev-vdW-DF2": -4.16, "r²SCAN+rVV10": -4.73, "optB88-vdW": -4.16, "RPBE": -2.19}, {"member": "Si*, 8 in the cell, or 4.5 a nm²", "note": "On the lowest proposed path DFT found no saddle, and its start relaxed straight to the products. Its own record lists doubts.", "rev-vdW-DF2": -3.9, "r²SCAN+rVV10": -4.43, "optB88-vdW": -3.91, "RPBE": -2.16}, {"member": "Al*, 10 in the cell, or 5.6 a nm²", "note": "Its own record lists doubts.", "rev-vdW-DF2": -3.87, "r²SCAN+rVV10": -4.24, "optB88-vdW": -3.89, "RPBE": -2.15}, {"member": "Cl*, 10 in the cell, or 5.6 a nm²", "note": "Its own record lists doubts.", "rev-vdW-DF2": -2.63, "r²SCAN+rVV10": -3.15, "optB88-vdW": -2.74, "RPBE": -0.14}, {"member": "CO*, 13 in the cell, or 7.3 a nm²", "note": "Its own record lists doubts.", "rev-vdW-DF2": -3.0, "r²SCAN+rVV10": -3.64, "optB88-vdW": -3.15, "RPBE": -0.21}, {"member": "CH3*, 14 in the cell, or 7.9 a nm²", "note": "Its own record lists doubts. ", "rev-vdW-DF2": -0.34, "r²SCAN+rVV10": -0.95, "optB88-vdW": -0.2, "RPBE": 3.18}, {"member": "NH*, 14 in the cell, or 7.9 a nm²", "note": "On the lowest proposed path DFT couldn't converge this step's saddle, so the barrier is only an estimate, which may be too high or too low. Its own record lists doubts. ", "rev-vdW-DF2": -2.69, "r²SCAN+rVV10": -3.28, "optB88-vdW": -2.75, "RPBE": -0.33}, {"member": "O*, 14 in the cell, or 7.9 a nm²", "note": "Its own record lists doubts. ", "rev-vdW-DF2": -2.04, "r²SCAN+rVV10": -2.62, "optB88-vdW": -2.09, "RPBE": 0.17}, {"member": "B*, 20 in the cell, or 11.2 a nm²", "note": "On the lowest proposed path DFT couldn't converge this step's saddle, so the barrier is only an estimate, which may be too high or too low. Its own record lists doubts.", "rev-vdW-DF2": -3.86, "r²SCAN+rVV10": -4.35, "optB88-vdW": -3.79, "RPBE": -2.0}, {"member": "H*, 20 in the cell, or 11.2 a nm²", "note": "On the lowest proposed path DFT found no saddle, and its start relaxed straight to the products.", "rev-vdW-DF2": -3.54, "r²SCAN+rVV10": -4.22, "optB88-vdW": -3.43, "RPBE": -1.41}], "agreement": {"margin": 0.05, "all methods but RPBE": {"on_each_member's_sign": {"agree": 10, "disagree": 0}, "on_each_pair's_order": {"agree": 40, "disagree": 1, "too_close_to_tell": 4}}, "all methods": {"on_each_member's_sign": {"agree": 8, "disagree": 2}, "on_each_pair's_order": {"agree": 37, "disagree": 2, "too_close_to_tell": 6}}, "r²SCAN+rVV10 against rev-vdW-DF2": {"on_each_member's_sign": {"agree": 10, "disagree": 0}, "on_each_pair's_order": {"agree": 41, "disagree": 0, "too_close_to_tell": 4}, "mean_difference": -0.558, "mean_absolute_difference_as_percent_of_the_mean_size": 18.6, "mean_absolute_difference_in_changes_between_members_as_percent_of_their_mean_size": 7.8}, "optB88-vdW against rev-vdW-DF2": {"on_each_member's_sign": {"agree": 10, "disagree": 0}, "on_each_pair's_order": {"agree": 41, "disagree": 0, "too_close_to_tell": 4}, "mean_difference": -0.008, "mean_absolute_difference_as_percent_of_the_mean_size": 2.4, "mean_absolute_difference_in_changes_between_members_as_percent_of_their_mean_size": 8.6}, "RPBE against rev-vdW-DF2": {"on_each_member's_sign": {"agree": 8, "disagree": 2}, "on_each_pair's_order": {"agree": 39, "disagree": 1, "too_close_to_tell": 5}, "mean_difference": 2.28, "mean_absolute_difference_as_percent_of_the_mean_size": 75.9, "mean_absolute_difference_in_changes_between_members_as_percent_of_their_mean_size": 48.5}}}]}